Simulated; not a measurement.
{"formula": "In2AsSe", "space_group": "R-3m", "property": "relaxed structure and formation energy", "method": {"name": "r²SCAN", "program": "dft", "known_error": "On compounds other than oxides and halides in our tests, it missed measured formation enthalpies by 0.06 eV per atom and volumes by 1.6% on average. Its competing phases and elements may have used any of our builds. Put on one zero, their energies agreed within 0.13 meV per atom in nine of ten, but about one magnetic run in fifty ended in another state."}, "notes": ["A learned potential took the relaxation's first steps, and DFT finished it. No distortion of lower symmetry was looked for, except any that an order of spins or orbitals brings, so the crystal may be unstable against one.", "The hull is built from a list of measured and predicted phases of these elements, in the same method. Most of those were relaxed by a learned potential and then loosely by DFT, which in a few left the potential's cell as it was.", "The states at the Fermi level are averaged over about 0.1 eV."], "values": {"formation_energy_eV_per_atom": -0.419, "energy_above_hull_meV_per_atom": 117, "cohesive_energy_eV_per_atom": 2.97, "band_gap_eV": 0.0, "states_at_fermi_level_per_eV_per_atom": 0.19, "unenhanced_sommerfeld_coefficient_mJ_per_K2_per_mol_of_atoms": 0.45, "density_g_per_cm3": 6.7, "volume_Å3_per_atom": 23.76, "magnetic_order": "none", "dimensions_of_bonding": 3, "is_polar": false, "nearest_neighbours_Å": {"In–As": 2.81, "In–Se": 2.94}, "neighbours": {"In": "3 As at 2.81 Å and 3 Se at 2.94 Å [InAs₃Se₃ octahedron]", "As": "6 In at 2.81 Å", "Se": "6 In at 2.94 Å"}, "shortest_distances_of_other_pairs_Å": {"In–In": 3.88}, "lowest_mixture_of_other_formulas": [{"formula": "InAs", "space_group": "F-43m", "share_of_atoms": 0.5, "formation_energy_eV_per_atom": -0.39, "structure_is_from": "the Materials Project"}, {"formula": "InSe", "space_group": "P6_3/mmc", "share_of_atoms": 0.5, "formation_energy_eV_per_atom": -0.682, "structure_is_from": "the Materials Project"}], "energy_above_that_mixture_meV_per_atom": 117}, "structure": {"cell": {"a": 4.069, "c": 19.889}, "sites": [["In", "6c", 0, 0, 0.2556], ["As", "3a", 0, 0, 0], ["Se", "3b", 0, 0, 0.5]], "relaxed_in": "r²SCAN", "before_relaxation": {"source": "a calculated one from the Alexandria database", "space_group": "R-3m", "cell": {"a": 4.108, "c": 20.089}, "sites": [["In", "6c", 0, 0, 0.2556], ["As", "3a", 0, 0, 0], ["Se", "3b", 0, 0, 0.5]]}}, "notes_on_the_results": {"notes": ["Through its 3 As and 3 Se, In shares edges with 12 In, and corners with 6 In (In–As/Se–In 180°).", "The formation energy is relative to tetragonal In, black As (not its usual form) and trigonal Se.", "Another structure of this formula, one from the Materials Project in space group P-4m2, lies 78 meV per atom above the crystal.", "No moments survive from a start with parallel spins."]}, "run_times": {"relaxation_and_ground_state": ["The learned potential PET-MAD, first guess at the structure, which DFT may not use (4 atoms): 10 s on 4 vCPUs (AMD EPYC).", "r²SCAN single point, 3 runs (4 atoms): from 6 s (392 k-points, light settings) to 8 s (392 k-points, spin-polarised, light settings) on 4 vCPUs (AMD EPYC), summing to 21 s.", "r²SCAN relaxation (4 atoms, 500 k-points, 4 steps): 10 s on 4 vCPUs (AMD EPYC).", "r²SCAN relaxation (4 atoms, 2,048 k-points, 5 steps): 26 s on 16 vCPUs (Intel Xeon).", "r²SCAN single point with band energies (4 atoms, 500 k-points, bands at 213 k-points): 13 s on 4 vCPUs (AMD EPYC).", "Together these used 11 vCPU-minutes."]}}